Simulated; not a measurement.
{"formula": "Ba3Pd7Cu2", "space_group": "R-3m", "property": "plasma frequency and Fermi velocity", "method": {"name": "r²SCAN", "program": "The DFT code and BoltzTraP2 26.3.1", "known_error": "In our tests on 28 metals, its plasma frequencies missed the measured ones by 13% in the median and were mostly too high, most of all in the magnets Fe and FeSn, at 1.7 and 2.6 times the measured."}, "notes": ["BoltzTraP2 interpolated the bands from 266 irreducible k-points. The sums over the Fermi surface are at 300 K, without spin–orbit coupling. The plasma frequency is Drude's, unscreened. All electrons are taken to have one mean free path λ, which isn't calculated. Correlations that make electrons heavier are left out."], "values": {"plasma_frequency_eV": 1.77, "rms_fermi_velocity_1e5_m_per_s": 3.66, "resistivity_times_mean_free_path_1e-16_ohm_m2": 62.0, "lowest_plasma_frequency_eV": 1.53, "highest_plasma_frequency_eV": 1.88, "resistivity_times_mean_free_path_along_best_axis_1e-16_ohm_m2": 57.8, "resistivity_times_mean_free_path_along_worst_axis_1e-16_ohm_m2": 72.5}, "structure": {"cell": {"a": 5.614, "c": 26.134}, "sites": [["Ba", "3a", 0, 0, 0], ["Ba", "6c", 0, 0, 0.1391], ["Pd", "3b", 0, 0, 0.5], ["Pd", "18h", 0.1664, 0.8336, 0.411], ["Cu", "6c", 0, 0, 0.3329]], "relaxed_in": "r²SCAN", "starting_structure": "a calculated one from the Alexandria database"}, "ground_state": {"method": "r²SCAN", "program": "dft", "energy_above_hull_meV_per_atom": 0, "magnetic_order": "none"}, "notes_on_the_results": {"notes": ["The plasma frequency is 1.88 eV in the ab plane and 1.53 along c, with a root mean square of 1.77. On their own k-mesh, these sums have 0.18 states per eV and atom at the Fermi level.", "The resistivity times λ is 57.8 × 10⁻¹⁶ Ω m² in the ab plane and 72.5 along c, with a harmonic mean of 62.0."]}, "run_times": {"this_property": ["r²SCAN single point with band energies (12 atoms, 196 k-points, bands at 42 k-points): 20 s on 4 vCPUs (AMD EPYC).", "r²SCAN single point with band energies, 4 runs (12 atoms, 196 k-points): from 14 s (bands at 98 k-points) to 32 s (bands at 320 k-points) on 16 vCPUs (AMD EPYC), summing to 96 s.", "BoltzTraP2, band interpolation and Boltzmann transport, 3 runs (12 atoms, 8 bands): from 3 s (42 irreducible k-points) to 3 s (266 irreducible k-points) on 4 vCPUs (AMD EPYC), summing to 9 s.", "Together these used 28 vCPU-minutes."]}}